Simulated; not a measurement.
{"formula": "CuMnSn2Te5", "space_group": "Cmc2_1", "property": "Bader charges", "method": {"name": "r²SCAN+rVV10, with Bader's analysis of the density", "program": "our DFT code", "known_error": "In our tests on over 100 crystals, our DFT code's and VASP's mean charges of an element differed by 0.01 e in the median, and by about 0.3 e at most, in perchlorates, where our DFT code's match a calculation with all the electrons."}, "notes": ["Sites are numbered by element in the order of the structure's list, and are given only where an element's atoms differ by 0.05 e or more.", "A Bader charge is not an oxidation state: in a salt it's usually smaller, and in an alloy it also counts how the atoms share the space.", "Our own script averages the atoms' charges, and gives any maximum of the density on a bond between two like atoms of a non-metal or metalloid to those atoms.", "Electrons between the atoms, as in an electride, count as an atom's unless the density has a maximum there.", "The values leave out spin–orbit coupling.", "The remaining notes are on the crystal's structure and ground state.", "A non-collinear magnetic order, of which none was calculated, may be lower.", "r²SCAN+rVV10 can give a metal moments that are too large, or that the real one lacks, and can choose the wrong order."], "values": {"mean_charges_e": {"Cu": 0.2, "Mn": 0.9, "Sn": 0.69, "Te": -0.5}, "charges_of_unlike_sites_e": {"Te1": -0.5, "Te2": -0.49, "Te3": -0.43, "Te4": -0.56, "Te5": -0.51}, "mean_basin_volumes_Å3": {"Cu": 15.4, "Mn": 12.9, "Sn": 25.4, "Te": 34.7}}, "structure": {"cell": {"a": 4.053, "b": 18.257, "c": 13.663}, "sites": [["Cu", "4a", 0, 0.0857, 0], ["Mn", "4a", 0, 0.2815, 0.4262], ["Sn", "4a", 0, 0.398, 0.1809], ["Sn", "4a", 0, 0.3997, 0.8143], ["Te", "4a", 0, 0.0203, 0.1646], ["Te", "4a", 0, 0.1338, 0.4629], ["Te", "4a", 0, 0.2159, 0.0621], ["Te", "4a", 0, 0.2332, 0.7851], ["Te", "4a", 0, 0.4385, 0.3938]], "relaxed_in": "r²SCAN+rVV10", "starting_structure": "a calculated one from the Alexandria database"}, "ground_state": {"method": "r²SCAN+rVV10", "program": "our DFT code", "energy_above_hull_meV_per_atom": 87, "magnetic_order": "ferromagnetic"}, "run_times": {"this_property": ["Our DFT code, r²SCAN+rVV10 single point with Bader charges (18 atoms, 192 k-points, spin-polarised): 5.0 min on 16 vCPUs (AMD EPYC)."]}}